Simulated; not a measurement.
{"formula": "Sc3Ni4Ge2Si2", "space_group": "Immm", "property": "plasma frequency and Fermi velocity", "method": {"name": "r²SCAN", "program": "The DFT code and BoltzTraP2 26.3.1", "known_error": "In our tests on 28 metals, its plasma frequencies missed the measured ones by 13% in the median and were mostly too high, most of all in the magnets Fe and FeSn, at 1.7 and 2.6 times the measured."}, "notes": ["BoltzTraP2 interpolated the bands from 1513 irreducible k-points. The sums over the Fermi surface are at 300 K, without spin–orbit coupling. The plasma frequency is Drude's, unscreened. All electrons are taken to have one mean free path λ, which isn't calculated. Correlations that make electrons heavier are left out."], "values": {"plasma_frequency_eV": 2.7, "rms_fermi_velocity_1e5_m_per_s": 3.14, "resistivity_times_mean_free_path_1e-16_ohm_m2": 23.3, "lowest_plasma_frequency_eV": 2.09, "highest_plasma_frequency_eV": 3.4, "resistivity_times_mean_free_path_along_best_axis_1e-16_ohm_m2": 16.5, "resistivity_times_mean_free_path_along_worst_axis_1e-16_ohm_m2": 33.8}, "structure": {"cell": {"a": 3.832, "b": 6.484, "c": 12.781}, "sites": [["Sc", "2a", 0, 0, 0], ["Sc", "4j", 0.5, 0, 0.3726], ["Ni", "8l", 0, 0.3038, 0.3184], ["Ge", "4h", 0, 0.1966, 0.5], ["Si", "4i", 0, 0, 0.2193]], "relaxed_in": "r²SCAN", "starting_structure": "a calculated one from the Open Quantum Materials Database"}, "ground_state": {"method": "r²SCAN", "program": "dft", "energy_above_hull_meV_per_atom": 0, "magnetic_order": "none"}, "notes_on_the_results": {"notes": ["The plasma frequency is 3.40 eV along a, 2.44 along c and 2.09 along b, with a root mean square of 2.70. On their own k-mesh, these sums have 0.41 states per eV and atom at the Fermi level.", "The resistivity times λ is 16.5 × 10⁻¹⁶ Ω m² along a, 26.0 along c and 33.8 along b, with a harmonic mean of 23.3."]}, "run_times": {"this_property": ["r²SCAN single point with band energies, 8 runs (11 atoms, 288 k-points): from 9 s (bands at 93 k-points) to 21 s (bands at 320 k-points) on 16 vCPUs (AMD EPYC), summing to 2.3 min.", "BoltzTraP2, band interpolation and Boltzmann transport, 4 runs (11 atoms, 6 bands): from 3 s (93 irreducible k-points) to 11 s (1,513 irreducible k-points) on 4 vCPUs (Intel Xeon), summing to 21 s.", "Together these used 38 vCPU-minutes."]}}